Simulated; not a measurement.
{"formula": "CaNb2O3(PO4)2", "space_group": "C2/c", "property": "relaxed structure and formation energy", "method": {"name": "r²SCAN", "program": "dft", "known_error": "On oxides and halides in our tests, it missed measured formation enthalpies by 0.07 eV per atom and volumes by 1% on average. Its competing phases and elements may have used any of our builds. Put on one zero, their energies agreed within 0.13 meV per atom in nine of ten, but about one magnetic run in fifty ended in another state."}, "notes": ["A learned potential took the relaxation's first steps, and DFT finished it. No distortion of lower symmetry was looked for, except any that an order of spins or orbitals brings, so the crystal may be unstable against one.", "The hull is built from a list of measured and predicted phases of these elements, in the same method. Most of those were relaxed by a learned potential and then loosely by DFT, which in a few left the potential's cell as it was.", "In our tests the cohesive energies of 22 transition metals missed by 0.4 eV per atom on average, and a compound carries its elements' errors in proportion.", "A label such as O1 counts that element's sites, in the structure's order.", "The formation energy is relative to fcc Ca, bcc Nb, black P (measured enthalpies usually start from red P or else from white P, which lies higher) and O₂ molecules.", "Our list of phases has no other structure of this formula, so none was compared.", "In a wide-gap oxide of Ti, V, Nb, Ta, Mo or W, the gap in r²SCAN is typically 0 to 15% below the measured edge of absorption, by our tests."], "structure": {"cell": {"a": 14.952, "b": 10.811, "c": 5.231, "beta": 93.72}, "sites": [["Ca", "4e", 0, 0.106, 0.25], ["Nb", "8f", 0.1246, 0.3804, 0.2377], ["P", "8f", 0.1476, 0.1671, 0.7452], ["O", "4e", 0, 0.3327, 0.25], ["O", "8f", 0.0842, 0.0689, 0.6342], ["O", "8f", 0.1117, 0.4751, 0.9267], ["O", "8f", 0.1191, 0.2141, 0.006], ["O", "8f", 0.1495, 0.2752, 0.5526], ["O", "8f", 0.2439, 0.1155, 0.7862]], "relaxed_in": "r²SCAN", "before_relaxation": {"source": "a calculated one from the Materials Project", "space_group": "C2/c", "cell": {"a": 15.021, "b": 10.836, "c": 5.247, "beta": 93.78}, "sites": [["Ca", "4e", 0, 0.105, 0.25], ["Nb", "8f", 0.1251, 0.3794, 0.237], ["P", "8f", 0.1475, 0.1666, 0.7453], ["O", "4e", 0, 0.3302, 0.25], ["O", "8f", 0.0842, 0.0696, 0.6339], ["O", "8f", 0.1113, 0.4735, 0.9218], ["O", "8f", 0.1193, 0.2126, 0.0056], ["O", "8f", 0.1503, 0.2749, 0.5558], ["O", "8f", 0.243, 0.1146, 0.7866]]}}, "values": {"formation_energy_eV_per_atom": -2.855, "energy_above_hull_meV_per_atom": 0, "cohesive_energy_eV_per_atom": 6.17, "band_gap_eV": 3.11, "gap_is_direct": false, "least_direct_gap_eV": 3.13, "density_g_per_cm3": 3.65, "volume_Å3_per_atom": 13.18, "magnetic_order": "none", "dimensions_of_bonding": 3, "is_polar": false, "nearest_neighbours_Å": {"P–O": 1.51, "Nb–O": 1.87, "Ca–O": 2.34}, "neighbours": {"Ca": "7 O at 2.34 to 2.54 Å [distorted CaO₇ pentagonal bipyramid; 2 more O at 3.22 Å]", "Nb": "6 O at 1.87 to 2.17 Å [NbO₆ octahedron, uneven bonds, angles 78 to 99°]", "P": "4 O (1 at 1.51, 2 at 1.54 and 1 at 1.55 Å)", "O1": "2 Nb at 1.94 Å (149° apart) and 1 Ca at 2.45 Å", "O2": "1 P at 1.51 Å and 2 Ca at 2.34 and 2.37 Å", "O3": "2 Nb at 1.87 and 1.92 Å (152° apart)", "O4": "1 P at 1.54 Å, 1 Nb at 2.17 Å (P–O–Nb 140°) and 1 Ca at 2.54 Å", "O5 and O6": "1 P at 1.54 to 1.55 Å and 1 Nb at 1.98 to 2.02 Å (P–O–Nb 155 to 162°)"}, "shortest_distances_of_other_pairs_Å": {"Ca–Ca": 3.48, "Ca–Nb": 3.51, "Nb–Nb": 3.68}, "lowest_mixture_of_other_formulas": [{"formula": "NbO(PO4)", "space_group": "P2_1/c", "share_of_atoms": 0.583, "formation_energy_eV_per_atom": -2.694, "structure_is_from": "the Materials Project"}, {"formula": "Ca2P2O7", "space_group": "P4_1", "share_of_atoms": 0.229, "formation_energy_eV_per_atom": -3.003}, {"formula": "CaNb2O6", "space_group": "Pbcn", "share_of_atoms": 0.188, "formation_energy_eV_per_atom": -3.127, "structure_is_from": "the Materials Project"}], "energy_above_that_mixture_meV_per_atom": -9}, "notes_on_the_results": {"notes": ["Through its 7 O, Ca shares edges with 2 Ca and 2 Nb, and corners with 6 P. Through its 6 O, Nb shares an edge with 1 Ca, and corners with 3 Nb (Nb–O–Nb 149 to 152°) and 3 P. Through its 4 O, P shares corners with 3 Ca and 3 Nb.", "The relaxed crystal is itself among the listed phases, one from the Materials Project, and the Materials Project or the COD lists a sample in its space group.", "No moments survive from a start with parallel spins.", "The band gap is indirect, from Γ to the zone-boundary point k = (1, 0, 0). The least direct gap lies at Γ. Here k is in the reciprocal axes of the conventional cell."]}, "run_times": {"relaxation_and_ground_state": ["The learned potential PET-MAD, first guess at the structure, which DFT may not use (32 atoms): 13 s on 4 vCPUs (AMD EPYC).", "r²SCAN single point, 2 runs (32 atoms): 11 s (30 k-points, spin-polarised) and 15 s (96 k-points) on 16 vCPUs (AMD EPYC).", "r²SCAN relaxation (32 atoms, 30 k-points, 8 steps): 17 s on 16 vCPUs (AMD EPYC).", "r²SCAN single point with band energies, 2 runs (32 atoms, 30 k-points): 8 s (bands at 19 k-points) and 18 s (bands at 67 k-points) on 16 vCPUs (AMD EPYC).", "Together these used 19 vCPU-minutes."]}}